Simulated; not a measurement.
{"formula": "HfZr3S8", "space_group": "R-3m", "property": "spin–orbit splittings at the band edges", "method": {"name": "r²SCAN with spin–orbit coupling", "program": "dft", "known_error": "In our tests on 11 semiconductors with no atom heavier than tellurium, r²SCAN's split-off energies were typically 5% under the measured ones (in Carrier and Wei, arXiv:cond-mat/0403409), while its gaps are usually too narrow, and its spin splittings have had only one test against measurement (Sakano et al., arXiv:1205.3005)."}, "notes": ["The bands, and so the gap, were made self-consistent with spin–orbit coupling, with no atom moved.", "The crystal has an inversion, which with time reversal keeps every level twofold, so no band's spins are split.", "Coordinates of k are in the reciprocal axes of the conventional cell.", "The remaining notes are on the crystal's structure and ground state.", "The gap in r²SCAN+rVV10 is typically 20 to 30% too narrow, by our tests."], "structure": {"cell": {"a": 7.334, "c": 18.008}, "sites": [["Hf", "3a", 0, 0, 0], ["Zr", "9e", 0.5, 0, 0], ["S", "6c", 0, 0, 0.2533], ["S", "18h", 0.1653, 0.8347, 0.0798]], "relaxed_in": "r²SCAN+rVV10", "starting_structure": "a calculated one from the Alexandria database"}, "values": {"r²SCAN_gap_without_the_coupling_eV": 1.12, "r²SCAN_gap_with_the_coupling_eV": 1.12, "valence_top_at": "near k = (0.1, 0.15, 0.02)", "conduction_bottom_at": "Γ", "valence_spin_splitting_meV": 0, "valence_spin_splitting_coefficient_α_eV_Å": 0, "conduction_spin_splitting_meV": 0, "conduction_spin_splitting_coefficient_α_eV_Å": 0}, "ground_state": {"method": "r²SCAN+rVV10", "program": "dft", "energy_above_hull_meV_per_atom": 8, "magnetic_order": "none"}, "notes_on_the_results": {"notes": ["Without the coupling, the conduction edge at Γ has three levels within 27 meV. With it, the second pair of levels there lies 34 meV higher than the first, and the third 36 meV higher. The closest fit to one threefold level has a split-off energy of 17 meV. That doesn't count as a value, since the fit misses one of the levels by 5.1 meV.", "Without the coupling, the valence edge isn't a threefold level that lies clear of the other bands, so it gets no split-off energy.", "The remaining notes are on the crystal's structure and ground state.", "The crystal's relaxation began in space group C2/m with 12 atoms in the primitive cell, and ended within 0.03 Å of the higher symmetry of space group R-3m."]}, "run_times": {"this_property": ["r²SCAN single point, 2 runs (12 atoms): 11 s (3×3×3 k-mesh) and 15 s (5×5×5 k-mesh) on 4 vCPUs (AMD EPYC).", "r²SCAN single point with band energies (12 atoms, 3×3×3 k-mesh, bands at 78 k-points): 9 s on 16 vCPUs (AMD EPYC).", "r²SCAN single point with band energies (12 atoms, 3×3×3 k-mesh, bands at 14 k-points): 11 s on 4 vCPUs (AMD EPYC).", "r²SCAN+SOC single point with band energies (12 atoms, 3×3×3 k-mesh, with a search for the band edges over many further k-points): 12 s on 16 vCPUs (AMD EPYC).", "Together these used 8.1 vCPU-minutes."]}}